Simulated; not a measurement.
{"formula": "Sc2AuZn2", "space_group": "I4mm", "property": "orbital make-up of the electronic states", "method": {"name": "r²SCAN, with Löwdin's projections of the states", "program": "our DFT code", "known_error": "In our tests on 61 crystals, our DFT code and VASP agreed within 0.05 eV on a centre and 1 point on a share nine times in ten, but another choice of orbitals often changes a share by 10 to 60% of itself, and typically moves a centre by 0.1 eV, or by 0.3 for an early metal's d and 0.7 for a metal's p."}, "notes": ["Our DFT code projects the states on free atoms' orbitals, made orthogonal by Löwdin's method, and our own script averages over energy, so counts and shares are approximate.", "A shell's centre is the mean energy of the middle 80% of its filled states, over all its element's atoms, and its marks are the means around their 10% and 90% points. Its count includes its share of the bonds, so a formally empty shell has one too.", "In our tests against measurement (in arXiv:1505.05245 and arXiv:2007.11150), r²SCAN put the d states of Zn and Cd 1.6 to 3.2 eV too high.", "Energies are from the Fermi level, and states are counted down to −12 eV, or −17 for Sc 3d and Zn 3d. A shell may have gaps between its marks, so its centre is a mean and needn't be a level. Weight in a distant band can pull a mark far out, and the centre too.", "Densities of states are of both spins, and are converged to about 5%, except beside narrow peaks and in dips. Those at the Fermi level are averaged over about 0.1 eV, so beside a steep edge they take in its tail.", "The rest of the states lies in shells that aren't named, such as most elements' outer s, or in no orbital, as between the atoms. Most metals' empty p shells aren't projected on, so their neighbours' counts and shares take in part of that weight.", "The d shell of Sc is wide enough to take in part of the neighbours' states, so its weight in the filled states and at the Fermi level can be too high.", "These states are calculated without spin–orbit coupling, which would split Au 5d."], "values": {"filled_shells": {"Sc 3d": {"electrons_per_atom": 2.1, "centre_eV": -1.85, "lower_mark_eV": -5.5, "upper_mark_eV": -0.3}, "Au 5d": {"electrons_per_atom": 9.6, "centre_eV": -5.24, "lower_mark_eV": -6.4, "upper_mark_eV": -4.1}, "Zn 3d": {"electrons_per_atom": 9.9, "centre_eV": -7.44, "lower_mark_eV": -7.8, "upper_mark_eV": -7.1}}, "states_at_the_fermi_level_per_eV_per_atom": 0.46, "mean_states_per_eV_per_atom_in_ranges_from_the_fermi_level": {"−1.5 to 0 eV": 0.53, "−0.3 to 0 eV": 0.5, "0 to 0.3 eV": 0.36, "0 to 1.5 eV": 0.71}, "shares_at_the_fermi_level_percent": {"Sc 3d": 72, "Au 5d": 1, "Zn 3d": 1, "the rest": 26}, "states_at_the_fermi_level_per_eV_per_atom_of_its_element": {"Sc 3d": 0.82, "Au 5d": 0.031, "Zn 3d": 0.011}}, "structure": {"cell": {"a": 3.371, "c": 15.694}, "sites": [["Sc", "2a", 0, 0, 0], ["Sc", "2a", 0, 0, 0.2064], ["Au", "2a", 0, 0, 0.3992], ["Zn", "2a", 0, 0, 0.6043], ["Zn", "2a", 0, 0, 0.8092]], "relaxed_in": "r²SCAN", "starting_structure": "a calculated one from the Alexandria database"}, "ground_state": {"method": "r²SCAN", "program": "our DFT code", "energy_above_hull_meV_per_atom": 46, "magnetic_order": "none"}, "notes_on_the_results": {"notes": ["Within 1.5 eV of the Fermi level the density of states, per eV and atom and averaged over about 0.1 eV, is highest (1.29) at +1.35 eV. Within 1.5 eV of the Fermi level it is lowest (0.19) at +0.40 eV."]}, "run_times": {"this_property": ["Our DFT code, r²SCAN single point with density of states (5 atoms, 11×11×11 k-mesh, 20×20×20 k-mesh for the density of states): 24 s on 16 vCPUs (AMD EPYC)."]}}